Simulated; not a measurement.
{"title": "Ni dissolved in orthorhombic MoN", "series": ["Guests in orthorhombic MoN, between the sites", "Guests in orthorhombic MoN, on the Mo site", "Guests in orthorhombic MoN, on the N site", "Ni in conducting nitrides, between the sites", "Ni in conducting nitrides, on a metal's site", "Ni in conducting nitrides, on a non-metal's site"], "method": "Plane-wave PAW DFT in our DFT code, in a neutral periodic cell of the ideal crystal, of fixed size, at 0 K, with no zero-point energy or spin–orbit coupling. The learned potential PET-OMat-S 1.0 proposed starting structures, and gives none of the values. r²SCAN relaxed them with quicker settings: a 2×2×2 k-mesh, a smearing of 0.2 eV, coarser grids, larger cores for a host's late metals, and plane waves that fade out around 390 eV. r²SCAN's energies are single points at those structures, on a 7×7×6 mesh (interpolated from a coarser one) with that cutoff at 510 eV and a search for lower electronic and magnetic states, and are extrapolated from a smearing of 0.1 eV to none. PBEsol, RPBE and optB86b-vdW gave single points on the coarse mesh, with spin only where r²SCAN has moments and with those structures stretched to each one's own lattice, and take r²SCAN's correction for the mesh.", "definitions": "A solution energy is that of putting one guest atom in the crystal, and is positive where that costs energy. The guest comes from face-centred cubic Ni, whose atoms' moments, in μB, are 0.7 in r²SCAN, 0.6 in PBEsol, 0.7 in RPBE and 0.6 in optB86b-vdW. A removed host atom goes to a reservoir at either of two limits. Each is where the host meets that pure element (body-centred cubic Mo; N₂ gas) or, if that comes first, where the other element's vacancies cost nothing. Each method has its own limits, which are named as in r²SCAN. These are outer bounds, which ignore antisites, the host's other compounds and any that the guest would form. A relaxation volume is by how much the defect would swell the crystal at a fixed shape (which the bulk modulus also assumes), from the cell's pressure. The strain energy is roughly what that swelling would take off the solution energy, and hasn't been taken off. A route's highest saddle includes the making of any vacancy, and so is its activation energy in equilibrium, along its easiest direction. Routes and sites that aren't listed aren't compared, and may be lower.", "known_errors": "These solution energies haven't been checked against measurements. Interstitials' barriers in compounds haven't been checked against measurements. In compounds, activation energies were on average 51% off the measured ones, and 9 of 10 were too high. That misses our mark for the values. In tests, a final mesh 1.6 times as dense moved 9 solution energies by 0.03 eV on average (0.9% of their size, and 0.06 eV at most). Cells of twice the size moved 15 solution energies by 0.05 eV on average (1.4% of their size, and 0.19 eV at most). VASP in our DFT code's place moved 9 solution energies by 0.01 eV on average (0.3% of their size, and 0.03 eV at most).", "doubts": ["Some of these results are doubtful; see the notes after them."], "host": {"name": "orthorhombic MoN", "structure": "MnP type, a distortion of the NiAs stacking, as a model of the hexagonal δ phase, which is unstable at 0 K in r²SCAN", "space_group": "Pnma (62)", "r²SCAN lattice constants, Å": [5.619, 2.854, 5.016], "r²SCAN bulk modulus, GPa": 355, "supercell": "96 sites, at least 10.24 Å from their images", "formation energy, eV per atom": {"r²SCAN": -0.51, "PBEsol": -0.61, "RPBE": -0.22, "optB86b-vdW": -0.59}, "r²SCAN mean Bader charges, e": {"Mo": 1.48, "N": -1.48}, "r²SCAN chemical potentials, in eV from the pure elements'": {"Mo-rich": {"Mo": 0.0, "N": -1.03}, "N-rich": {"Mo": -1.03, "N": 0.0}}}, "sites": {"on the Mo site": {"solution energy, eV": {"against pure Mo": {"r²SCAN": 1.71, "PBEsol": 1.9, "RPBE": 1.71, "optB86b-vdW": 1.9}, "Mo-rich": {"r²SCAN": 1.71, "PBEsol": 1.9, "RPBE": 1.71, "optB86b-vdW": 1.9}, "N-rich": {"r²SCAN": 0.68, "PBEsol": 0.83, "RPBE": 1.27, "optB86b-vdW": 0.82}}, "agreement": "r²SCAN, PBEsol, RPBE and optB86b-vdW put its value against pure Mo from 1.71 to 1.90 eV, a spread of 11% of r²SCAN's value.", "in r²SCAN": {"guest's nearest atoms' distances, Å": {"N": [2.13, 2.14, 2.18, 2.18, 2.21, 2.21], "Mo": [2.76]}, "guest's Bader charge, e": 0.94, "guest's Bader volume, Å³": 8.7, "guest's moment, μB": 1.27, "relaxation volume, Å³": -2.2, "those distances in the perfect crystal, Å": {"N": [2.15, 2.18, 2.18, 2.18, 2.18, 2.22], "Mo": [2.65, 2.65]}, "guest's distance from the site, Å": 0.1, "largest move of a host atom, Å": 0.12, "strain energy of the fixed cell, eV": 0.01, "atoms around the guest (x y z from it, Å)": "N 1.29 -1.44 -0.89; N 1.33 1.45 -0.86; N -1.43 1.42 0.82; N -1.45 -1.43 0.80; N 1.46 0.00 1.66; N -1.33 0.01 -1.77; Mo 2.75 -0.05 -0.16; Mo -2.77 0.04 -0.18; Mo 0.01 -1.53 2.38; Mo 0.02 1.54 2.38; Mo 0.01 -2.91 0.09; Mo 0.00 2.91 0.10; Mo 0.02 -1.48 -2.68; Mo 0.02 1.49 -2.70"}}, "on the N site": {"solution energy, eV": {"against pure N": {"r²SCAN": 4.26, "PBEsol": 3.87, "RPBE": 3.25, "optB86b-vdW": 3.88}, "Mo-rich": {"r²SCAN": 3.24, "PBEsol": 2.66, "RPBE": 2.81, "optB86b-vdW": 2.7}, "N-rich": {"r²SCAN": 4.26, "PBEsol": 3.73, "RPBE": 3.25, "optB86b-vdW": 3.77}}, "agreement": "r²SCAN, PBEsol, RPBE and optB86b-vdW put its value against pure N from 3.25 to 4.26 eV, a spread of 24% of r²SCAN's value.", "in r²SCAN": {"guest's nearest atoms' distances, Å": {"Mo": [2.31, 2.31, 2.32, 2.33, 2.34, 2.36], "N": [2.85, 2.87, 2.89, 2.9, 2.9, 2.95]}, "guest's Bader charge, e": -0.68, "guest's Bader volume, Å³": 11.6, "guest's moment, μB": 0.0, "relaxation volume, Å³": 7.7, "those distances in the perfect crystal, Å": {"Mo": [2.15, 2.18, 2.18, 2.18, 2.18, 2.22]}, "guest's distance from the site, Å": 0.02, "largest move of a host atom, Å": 0.27, "strain energy of the fixed cell, eV": 0.07, "atoms around the guest (x y z from it, Å)": "Mo -1.39 1.51 -1.05; Mo -1.38 -1.52 -1.06; Mo -1.37 0.05 1.87; Mo 1.55 1.58 -0.75; Mo 1.53 -1.59 -0.76; Mo 1.56 -0.08 1.77; N -0.03 2.85 0.02; N -0.02 -2.87 0.02; N 0.17 1.42 2.51; N 0.14 1.43 -2.51; N 0.10 -1.42 2.53; N 0.14 -1.46 -2.55; N -2.64 1.43 0.79; N -2.67 -1.43 0.86; N 2.76 -0.01 -1.70; N -2.81 -0.01 -1.71; N 2.95 1.41 0.85; N 2.97 -1.41 0.80; Mo -1.32 0.01 -3.23"}}, "added, as an interstitial": {"solution energy, eV": {"r²SCAN": 4.81, "PBEsol": 4.34, "RPBE": 4.47, "optB86b-vdW": 4.44}, "agreement": "r²SCAN, PBEsol, RPBE and optB86b-vdW put it from 4.34 to 4.81 eV, a spread of 10% of r²SCAN's value.", "in r²SCAN": {"form": "The guest lies off the sites, 1.62 Å from the nearest.", "guest's nearest atoms' distances, Å": {"N": [1.81, 1.82, 1.86]}, "guest's Bader charge, e": 0.24, "guest's Bader volume, Å³": 7.7, "guest's moment, μB": 0.0, "relaxation volume, Å³": 12.2, "atoms around the guest (x y z from it, Å)": "N 0.09 1.61 -0.81; N 0.11 -1.64 -0.79; N -0.16 -0.01 1.85; Mo -1.55 -0.02 -1.77; Mo -1.51 -1.62 0.86; Mo -1.53 1.61 0.87; Mo 1.47 1.58 1.03; Mo 1.48 -0.02 -1.88; Mo 1.45 -1.60 1.04; N 2.69 0.00 0.02; N -2.90 0.00 0.00; N -0.10 2.84 1.77; N -0.04 -0.02 -3.35; N -0.11 -2.90 1.76", "strain energy of the fixed cell, eV": 0.17}}}, "compared": {"Mo-rich": {"lowest of these sites": {"r²SCAN": "Mo site", "PBEsol": "Mo site", "RPBE": "Mo site", "optB86b-vdW": "Mo site"}, "each route's highest saddle over the guest on its lowest site, eV": {"as an interstitial": {"r²SCAN": 5.57, "PBEsol": 5.08, "RPBE": 4.96, "optB86b-vdW": 4.99}, "by Mo vacancies": {"r²SCAN": 3.16, "PBEsol": 3.26, "RPBE": 2.39, "optB86b-vdW": 3.16}}, "lowest of these routes": {"r²SCAN": "by Mo vacancies", "PBEsol": "by Mo vacancies", "RPBE": "by Mo vacancies", "optB86b-vdW": "by Mo vacancies"}}, "N-rich": {"lowest of these sites": {"r²SCAN": "Mo site", "PBEsol": "Mo site", "RPBE": "Mo site", "optB86b-vdW": "Mo site"}, "each route's highest saddle over the guest on its lowest site, or in a pair with a vacancy where that lies lower, eV": {"as an interstitial": {"r²SCAN": 6.83, "PBEsol": 6.55, "RPBE": 5.75, "optB86b-vdW": 6.47}, "by Mo vacancies": {"r²SCAN": 2.37, "PBEsol": 2.59, "RPBE": 2.3, "optB86b-vdW": 2.49}}, "such a pair's depth under the lowest site, with its vacancy paid for and with no clusters, eV": {"on Mo sites": {"r²SCAN": 0.24, "PBEsol": 0.4, "RPBE": 0.35, "optB86b-vdW": 0.41}}, "lowest of these routes": {"r²SCAN": "by Mo vacancies", "PBEsol": "by Mo vacancies", "RPBE": "by Mo vacancies", "optB86b-vdW": "by Mo vacancies"}}}, "notes_on_the_results": {"doubts": ["With the quicker settings the perfect supercell distorts by itself, and gains 0.07 eV. Its defects may distort it differently, so their energies are uncertain by about that much.", "The route as an interstitial has doubts, which its own record lists.", "The route by Mo vacancies has doubts, which its own record lists."]}, "run_times": ["r²SCAN relaxation of the perfect supercell, in our DFT code (96 atoms): 48 s on 16 vCPUs (AMD EPYC).", "r²SCAN single points at the full cutoff, on the fine mesh with a search for lower electronic states, and on the coarse mesh, in our DFT code, 7 runs (96 to 97 atoms): 549 to 1,224 s each on 16 vCPUs (AMD EPYC, Intel Xeon).", "single points in PBEsol, RPBE, optB86b-vdW, in our DFT code, 4 runs (96 to 97 atoms): 63 to 793 s each on 8 vCPUs (AMD EPYC, Intel Xeon).", "relaxations of a reference crystal or molecule in each functional, in our DFT code, 8 runs (1 to 8 atoms): 6 to 66 s each on 8 vCPUs (AMD EPYC).", "a search for single sites' forms with the learned potential PET-OMat-S 1.0, which only proposes structures, 2 runs (96 atoms): 56 to 86 s each on 4 vCPUs (Intel Xeon).", "r²SCAN relaxations of one site, in our DFT code, 2 runs (96 atoms): 231 to 359 s each on 8 vCPUs (AMD EPYC, Intel Xeon).", "a search for forms and paths with the learned potential PET-OMat-S 1.0, which only proposes structures (97 atoms): 578 s on 8 vCPUs (AMD EPYC).", "a stretch of the search for the lowest path, which is many r²SCAN relaxations and elastic bands, in our DFT code, 2 runs (97 atoms): 577 to 2,977 s each on 16 vCPUs (AMD EPYC).", "single points in HSE06, in our DFT code (97 atoms): 37 s on one H200."]}